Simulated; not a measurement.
{"series": "A film of polar (Pca2₁) HfO₂, at the polar bulk's lattice, between V-ended VN(111) electrodes", "what_changes": "the film's orientation", "about": "These values are gathered from the members' own records, and the series may have further members that aren't given here. A pair of members is compared in the methods that have both. The methods disagree on it if two put it in opposite orders, each by more than any stated margin, and it's otherwise too close to tell if one is within that margin. Signs are counted likewise. A percentage is null where the mean size is within the margin. Agreement between methods doesn't show that they're right.", "quantities": [{"quantity": "the electron barrier at the top electrode, with the polarisation pointing towards it, with HSE06's band edges, in eV", "methods_and_checks": ["Each is a shorted, periodic stack at 0 K, relaxed in r²SCAN+rVV10 in VASP from one domain, with interfaces that the learned potential PET-MAD proposed. The other methods are single points on that structure. The electrodes are strained onto the film, by amounts and in cells that can differ between members. An alloy is one ordered arrangement. A stack with an electrode of pure Fe, Co or Ni has collinear spin, and any other has no spin, even if it's magnetic. A barrier is the distance from the Fermi level to the film's band edge, extrapolated to its outermost cations along the straight line of the electrostatic potential at its middle's atoms, whose slope is the field. In a polar (001) fluorite that line is fitted with a tail from each face, which falls to 31% a plane, so its field is the one that the middle would have without the faces' distortions. The values with HSE06's edges are r²SCAN+rVV10's, moved by HSE06's shift of the edge in the film's bulk, so for one bulk their changes are r²SCAN+rVV10's own. These ideal interfaces miss our marks against measured ones, which are rough, oxidised and full of defects. Our 52 barriers with HSE06's edges are a mean of 0.6 eV (28%) off, counting three that we couldn't calculate as wholly wrong, and their changes between electrodes 0.47 eV (94%), with 71% of signs right. In GaN the Fermi level always came out too near the valence band, by up to 1.2 eV. In our own tests, HSE06 in the whole stack differed from its edges alone by a mean of 0.15 eV, and by up to 0.7 (25%). An electrode twice as thick moved two stacks' barriers by up to 0.07 eV (3%), and Quantum ESPRESSO matched VASP's PBEsol barriers to a mean of 0.01 eV (under 1%). Faces of nearly the same energy can have very different barriers, and the search can miss a lower one. Between HfO₂, Hf₀.₅Zr₀.₅O₂ and ZrO₂ on one electrode, beyond the usual shift between those films, 30% of the barriers differed by over 0.25 eV (14% of their mean), and the worst by 2.5 eV, which can reverse the change on switching. So such a difference may come from the face that was found, and not from the film or electrode."], "members": [{"member": "(001), 8 cation planes thick", "note": "Its cell has 79 Å², with an electrode strained by up to 4%.", "HSE06's edges on r²SCAN+rVV10's line-up": 2.4}, {"member": "(111), 6 cation planes thick", "note": "Its cell has 45 Å², with an electrode strained by up to 7%. It has doubts on a distorted electrode.", "HSE06's edges on r²SCAN+rVV10's line-up": 1.94}]}, {"quantity": "the electron barrier at the top electrode, with the polarisation pointing towards it, in eV", "methods_and_checks": ["Each is a shorted, periodic stack at 0 K, relaxed in r²SCAN+rVV10 in VASP from one domain, with interfaces that the learned potential PET-MAD proposed. The other methods are single points on that structure. The electrodes are strained onto the film, by amounts and in cells that can differ between members. An alloy is one ordered arrangement. A stack with an electrode of pure Fe, Co or Ni has collinear spin, and any other has no spin, even if it's magnetic. A barrier is the distance from the Fermi level to the film's band edge, extrapolated to its outermost cations along the straight line of the electrostatic potential at its middle's atoms, whose slope is the field. In a polar (001) fluorite that line is fitted with a tail from each face, which falls to 31% a plane, so its field is the one that the middle would have without the faces' distortions. These ideal interfaces miss our marks against measured ones, which are rough, oxidised and full of defects. Our 52 barriers with HSE06's edges are a mean of 0.6 eV (28%) off, counting three that we couldn't calculate as wholly wrong, and their changes between electrodes 0.47 eV (94%), with 71% of signs right. In GaN the Fermi level always came out too near the valence band, by up to 1.2 eV. In our own tests, HSE06 in the whole stack differed from its edges alone by a mean of 0.15 eV, and by up to 0.7 (25%). An electrode twice as thick moved two stacks' barriers by up to 0.07 eV (3%), and Quantum ESPRESSO matched VASP's PBEsol barriers to a mean of 0.01 eV (under 1%). Faces of nearly the same energy can have very different barriers, and the search can miss a lower one. Between HfO₂, Hf₀.₅Zr₀.₅O₂ and ZrO₂ on one electrode, beyond the usual shift between those films, 30% of the barriers differed by over 0.25 eV (14% of their mean), and the worst by 2.5 eV, which can reverse the change on switching. So such a difference may come from the face that was found, and not from the film or electrode."], "members": [{"member": "(001), 8 cation planes thick", "note": "Its cell has 79 Å², with an electrode strained by up to 4%.", "r²SCAN+rVV10": 1.97, "PBEsol": 1.72, "LDA": 1.66, "RPBE": 1.85}, {"member": "(111), 6 cation planes thick", "note": "Its cell has 45 Å², with an electrode strained by up to 7%. It has doubts on a distorted electrode.", "r²SCAN+rVV10": 1.52, "PBEsol": 1.32, "LDA": 1.25, "RPBE": 1.43}], "agreement": {"margin": 0.05, "all methods": {"on_each_member's_sign": {"agree": 2, "disagree": 0}, "on_each_pair's_order": {"agree": 1, "disagree": 0}}, "PBEsol against r²SCAN+rVV10": {"on_each_member's_sign": {"agree": 2, "disagree": 0}, "on_each_pair's_order": {"agree": 1, "disagree": 0}, "mean_difference": -0.225, "mean_absolute_difference_as_percent_of_the_mean_size": 12.9, "mean_absolute_difference_in_changes_between_members_as_percent_of_their_mean_size": 11.1}, "LDA against r²SCAN+rVV10": {"on_each_member's_sign": {"agree": 2, "disagree": 0}, "on_each_pair's_order": {"agree": 1, "disagree": 0}, "mean_difference": -0.29, "mean_absolute_difference_as_percent_of_the_mean_size": 16.6, "mean_absolute_difference_in_changes_between_members_as_percent_of_their_mean_size": 8.9}, "RPBE against r²SCAN+rVV10": {"on_each_member's_sign": {"agree": 2, "disagree": 0}, "on_each_pair's_order": {"agree": 1, "disagree": 0}, "mean_difference": -0.105, "mean_absolute_difference_as_percent_of_the_mean_size": 6.0, "mean_absolute_difference_in_changes_between_members_as_percent_of_their_mean_size": 6.7}}}, {"quantity": "the electron barrier at the top electrode, with the polarisation pointing away from it, with HSE06's band edges, in eV", "methods_and_checks": ["Each is a shorted, periodic stack at 0 K, relaxed in r²SCAN+rVV10 in VASP from one domain, with interfaces that the learned potential PET-MAD proposed. The other methods are single points on that structure. The electrodes are strained onto the film, by amounts and in cells that can differ between members. An alloy is one ordered arrangement. A stack with an electrode of pure Fe, Co or Ni has collinear spin, and any other has no spin, even if it's magnetic. A barrier is the distance from the Fermi level to the film's band edge, extrapolated to its outermost cations along the straight line of the electrostatic potential at its middle's atoms, whose slope is the field. In a polar (001) fluorite that line is fitted with a tail from each face, which falls to 31% a plane, so its field is the one that the middle would have without the faces' distortions. The values with HSE06's edges are r²SCAN+rVV10's, moved by HSE06's shift of the edge in the film's bulk, so for one bulk their changes are r²SCAN+rVV10's own. These ideal interfaces miss our marks against measured ones, which are rough, oxidised and full of defects. Our 52 barriers with HSE06's edges are a mean of 0.6 eV (28%) off, counting three that we couldn't calculate as wholly wrong, and their changes between electrodes 0.47 eV (94%), with 71% of signs right. In GaN the Fermi level always came out too near the valence band, by up to 1.2 eV. In our own tests, HSE06 in the whole stack differed from its edges alone by a mean of 0.15 eV, and by up to 0.7 (25%). An electrode twice as thick moved two stacks' barriers by up to 0.07 eV (3%), and Quantum ESPRESSO matched VASP's PBEsol barriers to a mean of 0.01 eV (under 1%). Faces of nearly the same energy can have very different barriers, and the search can miss a lower one. Between HfO₂, Hf₀.₅Zr₀.₅O₂ and ZrO₂ on one electrode, beyond the usual shift between those films, 30% of the barriers differed by over 0.25 eV (14% of their mean), and the worst by 2.5 eV, which can reverse the change on switching. So such a difference may come from the face that was found, and not from the film or electrode."], "members": [{"member": "(001), 8 cation planes thick", "note": "Its cell has 79 Å², with an electrode strained by up to 4%.", "HSE06's edges on r²SCAN+rVV10's line-up": 1.88}, {"member": "(111), 6 cation planes thick", "note": "Its cell has 45 Å², with an electrode strained by up to 7%. It has doubts on a distorted electrode.", "HSE06's edges on r²SCAN+rVV10's line-up": 1.78}]}, {"quantity": "the electron barrier at the top electrode, with the polarisation pointing away from it, in eV", "methods_and_checks": ["Each is a shorted, periodic stack at 0 K, relaxed in r²SCAN+rVV10 in VASP from one domain, with interfaces that the learned potential PET-MAD proposed. The other methods are single points on that structure. The electrodes are strained onto the film, by amounts and in cells that can differ between members. An alloy is one ordered arrangement. A stack with an electrode of pure Fe, Co or Ni has collinear spin, and any other has no spin, even if it's magnetic. A barrier is the distance from the Fermi level to the film's band edge, extrapolated to its outermost cations along the straight line of the electrostatic potential at its middle's atoms, whose slope is the field. In a polar (001) fluorite that line is fitted with a tail from each face, which falls to 31% a plane, so its field is the one that the middle would have without the faces' distortions. These ideal interfaces miss our marks against measured ones, which are rough, oxidised and full of defects. Our 52 barriers with HSE06's edges are a mean of 0.6 eV (28%) off, counting three that we couldn't calculate as wholly wrong, and their changes between electrodes 0.47 eV (94%), with 71% of signs right. In GaN the Fermi level always came out too near the valence band, by up to 1.2 eV. In our own tests, HSE06 in the whole stack differed from its edges alone by a mean of 0.15 eV, and by up to 0.7 (25%). An electrode twice as thick moved two stacks' barriers by up to 0.07 eV (3%), and Quantum ESPRESSO matched VASP's PBEsol barriers to a mean of 0.01 eV (under 1%). Faces of nearly the same energy can have very different barriers, and the search can miss a lower one. Between HfO₂, Hf₀.₅Zr₀.₅O₂ and ZrO₂ on one electrode, beyond the usual shift between those films, 30% of the barriers differed by over 0.25 eV (14% of their mean), and the worst by 2.5 eV, which can reverse the change on switching. So such a difference may come from the face that was found, and not from the film or electrode."], "members": [{"member": "(001), 8 cation planes thick", "note": "Its cell has 79 Å², with an electrode strained by up to 4%.", "r²SCAN+rVV10": 1.46, "PBEsol": 1.23, "LDA": 1.16, "RPBE": 1.35}, {"member": "(111), 6 cation planes thick", "note": "Its cell has 45 Å², with an electrode strained by up to 7%. It has doubts on a distorted electrode.", "r²SCAN+rVV10": 1.36, "PBEsol": 1.17, "LDA": 1.11, "RPBE": 1.27}], "agreement": {"margin": 0.05, "all methods": {"on_each_member's_sign": {"agree": 2, "disagree": 0}, "on_each_pair's_order": {"agree": 0, "disagree": 0, "too_close_to_tell": 1}}, "PBEsol against r²SCAN+rVV10": {"on_each_member's_sign": {"agree": 2, "disagree": 0}, "on_each_pair's_order": {"agree": 1, "disagree": 0}, "mean_difference": -0.21, "mean_absolute_difference_as_percent_of_the_mean_size": 14.9, "mean_absolute_difference_in_changes_between_members_as_percent_of_their_mean_size": 40.0}, "LDA against r²SCAN+rVV10": {"on_each_member's_sign": {"agree": 2, "disagree": 0}, "on_each_pair's_order": {"agree": 0, "disagree": 0, "too_close_to_tell": 1}, "mean_difference": -0.275, "mean_absolute_difference_as_percent_of_the_mean_size": 19.5, "mean_absolute_difference_in_changes_between_members_as_percent_of_their_mean_size": 50.0}, "RPBE against r²SCAN+rVV10": {"on_each_member's_sign": {"agree": 2, "disagree": 0}, "on_each_pair's_order": {"agree": 1, "disagree": 0}, "mean_difference": -0.1, "mean_absolute_difference_as_percent_of_the_mean_size": 7.1, "mean_absolute_difference_in_changes_between_members_as_percent_of_their_mean_size": 20.0}}}, {"quantity": "the upward polarisation in the film's middle, as a share of the bulk's at the same strain, after relaxing from the upward state", "methods_and_checks": ["Each is a shorted, periodic stack at 0 K, relaxed in r²SCAN+rVV10 in VASP from one domain, with interfaces that the learned potential PET-MAD proposed. The other methods are single points on that structure. The electrodes are strained onto the film, by amounts and in cells that can differ between members. An alloy is one ordered arrangement. A stack with an electrode of pure Fe, Co or Ni has collinear spin, and any other has no spin, even if it's magnetic. The barriers' changes on switching also miss our mark. Eight are a mean of 0.7 eV (130%) from measured ones, which is worse than guessing no change. SrRuO₃'s screening length on BaTiO₃ is 2.1 and 3.4 times two measured ones. An electrode twice as thick moved two stacks' changes by 0.05 eV (14 and 10%). Faces of nearly the same energy can have very different barriers, and the search can miss a lower one. Between HfO₂, Hf₀.₅Zr₀.₅O₂ and ZrO₂ on one electrode, beyond the usual shift between those films, 30% of the barriers differed by over 0.25 eV (14% of their mean), and the worst by 2.5 eV, which can reverse the change on switching. So such a difference may come from the face that was found, and not from the film or electrode."], "members": [{"member": "(001), 8 cation planes thick", "note": "Its cell has 79 Å², with an electrode strained by up to 4%.", "r²SCAN+rVV10": 1.07}, {"member": "(111), 6 cation planes thick", "note": "Its cell has 45 Å², with an electrode strained by up to 7%. It has doubts on a distorted electrode.", "r²SCAN+rVV10": 1.04}]}, {"quantity": "the top electrode's electron barrier with the polarisation pointing away from it, less that with it pointing towards it, in eV", "methods_and_checks": ["Each is a shorted, periodic stack at 0 K, relaxed in r²SCAN+rVV10 in VASP from one domain, with interfaces that the learned potential PET-MAD proposed. The other methods are single points on that structure. The electrodes are strained onto the film, by amounts and in cells that can differ between members. An alloy is one ordered arrangement. A stack with an electrode of pure Fe, Co or Ni has collinear spin, and any other has no spin, even if it's magnetic. A barrier is the distance from the Fermi level to the film's band edge, extrapolated to its outermost cations along the straight line of the electrostatic potential at its middle's atoms, whose slope is the field. In a polar (001) fluorite that line is fitted with a tail from each face, which falls to 31% a plane, so its field is the one that the middle would have without the faces' distortions. A cubic electrode on a perovskite starts from one registry in both polarities, and otherwise each polarity has its own lowest interfaces. A change in their bonding can outweigh the imperfect screening, and reverse the sign. The barriers' changes on switching also miss our mark. Eight are a mean of 0.7 eV (130%) from measured ones, which is worse than guessing no change. SrRuO₃'s screening length on BaTiO₃ is 2.1 and 3.4 times two measured ones. An electrode twice as thick moved two stacks' changes by 0.05 eV (14 and 10%). Faces of nearly the same energy can have very different barriers, and the search can miss a lower one. Between HfO₂, Hf₀.₅Zr₀.₅O₂ and ZrO₂ on one electrode, beyond the usual shift between those films, 30% of the barriers differed by over 0.25 eV (14% of their mean), and the worst by 2.5 eV, which can reverse the change on switching. So such a difference may come from the face that was found, and not from the film or electrode."], "members": [{"member": "(001), 8 cation planes thick", "note": "Its cell has 79 Å², with an electrode strained by up to 4%.", "r²SCAN+rVV10": -0.51, "PBEsol": -0.5, "LDA": -0.5, "RPBE": -0.49}, {"member": "(111), 6 cation planes thick", "note": "Its cell has 45 Å², with an electrode strained by up to 7%. It has doubts on a distorted electrode.", "r²SCAN+rVV10": -0.16, "PBEsol": -0.15, "LDA": -0.13, "RPBE": -0.15}], "agreement": {"margin": 0.05, "all methods": {"on_each_member's_sign": {"agree": 2, "disagree": 0}, "on_each_pair's_order": {"agree": 1, "disagree": 0}}, "PBEsol against r²SCAN+rVV10": {"on_each_member's_sign": {"agree": 2, "disagree": 0}, "on_each_pair's_order": {"agree": 1, "disagree": 0}, "mean_difference": 0.01, "mean_absolute_difference_as_percent_of_the_mean_size": 3.0, "mean_absolute_difference_in_changes_between_members_as_percent_of_their_mean_size": 0.0}, "LDA against r²SCAN+rVV10": {"on_each_member's_sign": {"agree": 2, "disagree": 0}, "on_each_pair's_order": {"agree": 1, "disagree": 0}, "mean_difference": 0.02, "mean_absolute_difference_as_percent_of_the_mean_size": 6.0, "mean_absolute_difference_in_changes_between_members_as_percent_of_their_mean_size": 5.7}, "RPBE against r²SCAN+rVV10": {"on_each_member's_sign": {"agree": 2, "disagree": 0}, "on_each_pair's_order": {"agree": 1, "disagree": 0}, "mean_difference": 0.015, "mean_absolute_difference_as_percent_of_the_mean_size": 4.5, "mean_absolute_difference_in_changes_between_members_as_percent_of_their_mean_size": 2.9}}}, {"quantity": "the top electrode's effective screening length, in Å", "methods_and_checks": ["Each is a shorted, periodic stack at 0 K, relaxed in r²SCAN+rVV10 in VASP from one domain, with interfaces that the learned potential PET-MAD proposed. The other methods are single points on that structure. The electrodes are strained onto the film, by amounts and in cells that can differ between members. An alloy is one ordered arrangement. A stack with an electrode of pure Fe, Co or Ni has collinear spin, and any other has no spin, even if it's magnetic. A barrier is the distance from the Fermi level to the film's band edge, extrapolated to its outermost cations along the straight line of the electrostatic potential at its middle's atoms, whose slope is the field. In a polar (001) fluorite that line is fitted with a tail from each face, which falls to 31% a plane, so its field is the one that the middle would have without the faces' distortions. The effective screening length is ε₀ times the barrier's change on switching, over the displacement field's. A cubic electrode on a perovskite starts from one registry in both polarities, and otherwise each polarity has its own lowest interfaces. A change in their bonding can outweigh the imperfect screening, and reverse the sign. The barriers' changes on switching also miss our mark. Eight are a mean of 0.7 eV (130%) from measured ones, which is worse than guessing no change. SrRuO₃'s screening length on BaTiO₃ is 2.1 and 3.4 times two measured ones. An electrode twice as thick moved two stacks' changes by 0.05 eV (14 and 10%). Faces of nearly the same energy can have very different barriers, and the search can miss a lower one. Between HfO₂, Hf₀.₅Zr₀.₅O₂ and ZrO₂ on one electrode, beyond the usual shift between those films, 30% of the barriers differed by over 0.25 eV (14% of their mean), and the worst by 2.5 eV, which can reverse the change on switching. So such a difference may come from the face that was found, and not from the film or electrode."], "members": [{"member": "(001), 8 cation planes thick", "note": "Its cell has 79 Å², with an electrode strained by up to 4%.", "r²SCAN+rVV10": -0.038}, {"member": "(111), 6 cation planes thick", "note": "Its cell has 45 Å², with an electrode strained by up to 7%. It has doubts on a distorted electrode.", "r²SCAN+rVV10": -0.021}]}, {"quantity": "the field along the polarisation, in MV/cm", "methods_and_checks": ["Each is a shorted, periodic stack at 0 K, relaxed in r²SCAN+rVV10 in VASP from one domain, with interfaces that the learned potential PET-MAD proposed. The other methods are single points on that structure. The electrodes are strained onto the film, by amounts and in cells that can differ between members. An alloy is one ordered arrangement. A stack with an electrode of pure Fe, Co or Ni has collinear spin, and any other has no spin, even if it's magnetic. A barrier is the distance from the Fermi level to the film's band edge, extrapolated to its outermost cations along the straight line of the electrostatic potential at its middle's atoms, whose slope is the field. In a polar (001) fluorite that line is fitted with a tail from each face, which falls to 31% a plane, so its field is the one that the middle would have without the faces' distortions. A cubic electrode on a perovskite starts from one registry in both polarities, and otherwise each polarity has its own lowest interfaces. A change in their bonding can outweigh the imperfect screening, and reverse the sign. The barriers' changes on switching also miss our mark. Eight are a mean of 0.7 eV (130%) from measured ones, which is worse than guessing no change. SrRuO₃'s screening length on BaTiO₃ is 2.1 and 3.4 times two measured ones. An electrode twice as thick moved two stacks' changes by 0.05 eV (14 and 10%). Faces of nearly the same energy can have very different barriers, and the search can miss a lower one. Between HfO₂, Hf₀.₅Zr₀.₅O₂ and ZrO₂ on one electrode, beyond the usual shift between those films, 30% of the barriers differed by over 0.25 eV (14% of their mean), and the worst by 2.5 eV, which can reverse the change on switching. So such a difference may come from the face that was found, and not from the film or electrode."], "members": [{"member": "(001), 8 cation planes thick", "note": "Its cell has 79 Å², with an electrode strained by up to 4%.", "r²SCAN+rVV10": 2.92, "PBEsol": 2.83, "LDA": 2.83, "RPBE": 2.82}, {"member": "(111), 6 cation planes thick", "note": "Its cell has 45 Å², with an electrode strained by up to 7%. It has doubts on a distorted electrode.", "r²SCAN+rVV10": 1.11, "PBEsol": 0.99, "LDA": 0.91, "RPBE": 1.05}], "agreement": {"margin": 0.3, "all methods": {"on_each_member's_sign": {"agree": 2, "disagree": 0}, "on_each_pair's_order": {"agree": 1, "disagree": 0}}, "PBEsol against r²SCAN+rVV10": {"on_each_member's_sign": {"agree": 2, "disagree": 0}, "on_each_pair's_order": {"agree": 1, "disagree": 0}, "mean_difference": -0.105, "mean_absolute_difference_as_percent_of_the_mean_size": 5.2, "mean_absolute_difference_in_changes_between_members_as_percent_of_their_mean_size": 1.7}, "LDA against r²SCAN+rVV10": {"on_each_member's_sign": {"agree": 2, "disagree": 0}, "on_each_pair's_order": {"agree": 1, "disagree": 0}, "mean_difference": -0.145, "mean_absolute_difference_as_percent_of_the_mean_size": 7.2, "mean_absolute_difference_in_changes_between_members_as_percent_of_their_mean_size": 6.1}, "RPBE against r²SCAN+rVV10": {"on_each_member's_sign": {"agree": 2, "disagree": 0}, "on_each_pair's_order": {"agree": 1, "disagree": 0}, "mean_difference": -0.08, "mean_absolute_difference_as_percent_of_the_mean_size": 4.0, "mean_absolute_difference_in_changes_between_members_as_percent_of_their_mean_size": 2.2}}}]}